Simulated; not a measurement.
{"formula": "BeAlSiO4(OH)", "space_group": "P2_1/c", "property": "Seebeck coefficient against doping and temperature", "of": {"carriers": "holes"}, "method": {"name": "Boltzmann equation at a constant relaxation time, on HSE06's bands with spin–orbit coupling, as our own script fitted them to its levels and r²SCAN's", "program": "The DFT code and BoltzTraP2 26.3.1", "known_error": "In our only tests with gaps over 1 eV in r²SCAN, on three oxides and TiCoSb, whose gaps reach 2.2 eV, it fell short of all 14 measured coefficients, typically by a third. Our checks add no k-points between the lines that a note describes, so a value can occasionally be off by several times what they show, above all where many bands cross near an edge, as in a supercell."}, "notes": ["Each mass is that of one parabolic band with as many holes and the same conductivity or Seebeck coefficient.", "The values without an axis are for grains of all orientations side by side. In so low a symmetry the axes are the conductivity's principal ones, which are found anew at each doping and temperature.", "While one sign of carrier conducts, the coefficient depends on how the relaxation time changes with energy, and not on its length. The second set of values has scattering in proportion to the density of states, which in doped crystals missed measurements by more, nearly always falling short, and sometimes had the wrong sign.", "Doping only moves the Fermi level in the static crystal's bands, which is crude at 10²¹ per cm³. Phonon drag and polarons are left out, and whether the crystal can be so doped or so heated isn't calculated.", "The remaining notes are on the crystal's structure and ground state.", "The gap in r²SCAN is typically 20 to 30% too narrow, by our tests."], "caution": "Some of these results are doubtful; see the notes after them.", "values": {"net_doping_per_cm3": [1e+18, 1e+19, 1e+20, 1e+21], "seebeck_coefficient_microvolt_per_K": {"300 K": [732, 534, 335, 140], "600 K": [785, 586, 388, 188], "900 K": [811, 612, 414, 214]}, "seebeck_coefficient_with_scattering_by_density_of_states_microvolt_per_K": {"300 K": [721, 523, 325, 132], "600 K": [776, 578, 380, 181], "900 K": [802, 603, 405, 204]}, "seebeck_coefficient_by_axis_microvolt_per_K": {"best conducting": {"300 K": [729, 530, 332, 135], "600 K": [778, 580, 381, 182], "900 K": [804, 606, 407, 207]}, "second": {"300 K": [766, 567, 369, 167], "600 K": [813, 614, 415, 214], "900 K": [836, 638, 439, 238]}, "third": {"300 K": [736, 538, 343, null], "600 K": [null, null, null, null], "900 K": [null, null, null, null]}}, "conductivity_over_relaxation_time_1e18_per_ohm_m_s": {"300 K": [0.009, 0.09, 0.9, 8.5], "600 K": [0.0078, 0.078, 0.78, 7.4], "900 K": [0.0067, 0.067, 0.67, 6.4]}, "conductivity_over_relaxation_time_by_axis_1e18_per_ohm_m_s": {"best conducting": {"300 K": [0.023, 0.23, 2.3, 22], "600 K": [0.019, 0.19, 1.9, 18], "900 K": [0.016, 0.16, 1.6, 15]}, "second": {"300 K": [0.0021, 0.021, 0.21, 2.3], "600 K": [0.0023, 0.023, 0.23, 2.4], "900 K": [0.0023, 0.023, 0.23, 2.3]}, "third": {"300 K": [0.0016, 0.016, 0.16, null], "600 K": [null, null, null, null], "900 K": [null, null, null, null]}}, "fermi_level_below_the_valence_band_top_eV": {"300 K": [-0.16, -0.1, -0.04, 0.03], "600 K": [-0.37, -0.25, -0.13, 0.0], "900 K": [-0.6, -0.42, -0.24, -0.04]}, "conductivity_mass_in_electron_masses": {"300 K": [3.1, 3.1, 3.1, 3.3], "600 K": [3.6, 3.6, 3.6, 3.8], "900 K": [4.2, 4.2, 4.2, 4.4]}, "seebeck_mass_in_electron_masses": {"300 K": [6.3, 6.3, 6.3, 5.5], "600 K": [4.8, 4.8, 4.7, 4.3], "900 K": [3.9, 3.9, 3.9, 3.6]}, "highest_power_factor_over_relaxation_time_1e10_W_per_m_K2_s": {"300 K": 17, "600 K": 26, "900 K": 29}, "doping_at_that_power_factor_per_cm3": {"300 K": 7e+20, "600 K": 1e+21, "900 K": 1e+21}, "seebeck_coefficient_at_that_power_factor_microvolt_per_K": {"300 K": 175, "600 K": 188, "900 K": 214}, "gap_of_these_bands_eV": 7.52}, "structure": {"cell": {"a": 4.632, "b": 14.328, "c": 4.778, "beta": 100.26}, "sites": [["Be", "4e", 0.043, 0.1989, 0.3262], ["Al", "4e", 0.4574, 0.555, 0.2486], ["H", "4e", 0.512, 0.2043, 0.4783], ["Si", "4e", 0.0362, 0.6004, 0.6771], ["O", "4e", 0.0261, 0.7002, 0.8434], ["O", "4e", 0.1517, 0.6229, 0.3789], ["O", "4e", 0.2631, 0.5324, 0.8815], ["O", "4e", 0.2891, 0.0532, 0.8991], ["O", "4e", 0.3789, 0.168, 0.3418]], "relaxed_in": "r²SCAN", "starting_structure": "a measured one from the Crystallography Open Database"}, "ground_state": {"method": "r²SCAN", "program": "dft", "energy_above_hull_meV_per_atom": 0, "magnetic_order": "none"}, "notes_on_the_results": {"notes": ["The bands are r²SCAN's, corrected by a fit to HSE06's own levels at 40 k-points. Near the edges the fit misses a point that is left out of it by about 2 meV, on average.", "The bands have a gap of 7.52 eV, against a gap of 6.35 eV in r²SCAN with spin–orbit coupling.", "The sums count the calculated bands' states within 1.2 eV of the band edges, with BoltzTraP2's limit on the Fermi function's argument (fd._FD_XMAX) set to 60. For the second set, our script finds the mean squared velocity at each energy in bins of 0.005 meV, on up to eight randomly shifted k-meshes.", "BoltzTraP2 interpolated the bands from 954 k-points that symmetry leaves distinct, and misses further points near the edges by about 1 meV. The crystal's lattice planes lie up to 14.3 Å apart, so each k-point near a band edge was put on a line of 16 across the zone, at right angles to those planes. As a check, the sums were repeated with lines of half as many, and with a Fourier series that is smoother from one line to the next, each time with other random shifts. That changes the given tables of Seebeck coefficients and conductivities by 4% or less, with a coefficient's size taken as at least 86 μV/K and at most 500. Any that it changes by over 5%, or doesn't give, is null, as is an axis's coefficient wherever its conductivity is. So is any mass or power factor that rests on one, or itself changes by over 10%, or whose best doping isn't settled.", "The highest power factor is sought among the dopings of 10¹⁷ to 10²¹ per cm³ that give the coefficient the carriers' own sign, and leave the Fermi level within 0.5 eV of the gap. At 600 and 900 K it is still rising at one of those limits."]}, "run_times": {"this_property": ["r²SCAN+SOC single point with band energies, 5 runs (36 atoms, 30 k-points): from 23 s (bands at 10 k-points) to 71 s (bands at 90 k-points) on 16 vCPUs (AMD EPYC), summing to 4.3 min.", "Gaussian-process model of a hybrid's correction to the bands, 3 runs: 1 to 2 s each on 4 vCPUs (AMD EPYC), summing to 5 s.", "HSE06+SOC single point with band energies, 3 runs (36 atoms, 16 k-points, light settings): from 70 s to 98 s (both of those: bands at 9 k-points) on 32 vCPUs (AMD EPYC), summing to 4.4 min.", "r²SCAN+SOC single point with band energies, 8 runs (36 atoms, 30 k-points): from 54 s (bands at 89 k-points) to 6.5 min (bands at 90 k-points) on 16 vCPUs (Intel Xeon), summing to 19 min.", "BoltzTraP2, band interpolation and Boltzmann transport, 3 runs (36 atoms, 16 bands): from 27 s (518 irreducible k-points) to 59 s (954 irreducible k-points) on 4 vCPUs (AMD EPYC), summing to 2.2 min.", "Together these used 8.7 vCPU-hours."]}}